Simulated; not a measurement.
{"formula": "Co2Ni9Zn", "space_group": "P4/mmm", "property": "orbital make-up of the electronic states", "method": {"name": "r²SCAN, with Löwdin's projections of the states", "program": "our DFT code", "known_error": "In our tests on 61 crystals, our DFT code and VASP agreed within 0.05 eV on a centre and 1 point on a share nine times in ten, but another choice of orbitals often changes a share by 10 to 60% of itself, and typically moves a centre by 0.1 eV, or by 0.3 for an early metal's d and 0.7 for a metal's p."}, "notes": ["Our DFT code projects the states on free atoms' orbitals, made orthogonal by Löwdin's method, and our own script averages over energy, so counts and shares are approximate.", "A shell's centre is the mean energy of the middle 80% of its filled states, over all its element's atoms, and its marks are the means around their 10% and 90% points. Its count includes its share of the bonds, so a formally empty shell has one too.", "In our tests against measurement (in arXiv:1505.05245 and arXiv:2007.11150), r²SCAN put the d states of Zn and Cd 1.6 to 3.2 eV too high.", "Energies are from the Fermi level, and states are counted down to −12 eV, or −17 for Zn 3d. A shell may have gaps between its marks, so its centre is a mean and needn't be a level. Weight in a distant band can pull a mark far out, and the centre too.", "Densities of states are of both spins, and are converged to about 5%, except beside narrow peaks and in dips. Those at the Fermi level are averaged over about 0.1 eV, so beside a steep edge they take in its tail.", "The rest of the states lies in shells that aren't named, such as most elements' outer s, or in no orbital, as between the atoms. Most metals' empty p shells aren't projected on, so their neighbours' counts and shares take in part of that weight.", "The remaining notes are on the crystal's structure and ground state.", "r²SCAN puts the magnetic metals Cr, Fe and Co too low in energy beside many of their compounds, so one that has been made can seem unstable, most of all where that element is among its competing phases.", "r²SCAN can give a metal moments that are too large, or that the real one lacks, and can choose the wrong order."], "values": {"filled_shells": {"Co 3d": {"electrons_per_atom": 7.7, "centre_eV": -3.02, "lower_mark_eV": -5.0, "upper_mark_eV": -0.8}, "Ni 3d": {"electrons_per_atom": 8.8, "centre_eV": -2.32, "lower_mark_eV": -4.3, "upper_mark_eV": -0.9}, "Zn 3d": {"electrons_per_atom": 10.0, "centre_eV": -7.42, "lower_mark_eV": -7.6, "upper_mark_eV": -6.6}}, "states_at_the_fermi_level_per_eV_per_atom": 0.75, "mean_states_per_eV_per_atom_in_ranges_from_the_fermi_level": {"−1.5 to 0 eV": 1.57, "−0.3 to 0 eV": 0.75, "0 to 0.3 eV": 0.97, "0 to 1.5 eV": 0.72}, "shares_at_the_fermi_level_percent": {"Ni 3d": 64, "Co 3d": 22, "the rest": 13}, "states_at_the_fermi_level_per_eV_per_atom_of_its_element": {"Co 3d": 1.0, "Ni 3d": 0.64, "Zn 3d": 0.014}}, "structure": {"cell": {"a": 3.488, "c": 10.589}, "sites": [["Co", "2g", 0, 0, 0.3319], ["Ni", "1c", 0.5, 0.5, 0], ["Ni", "2e", 0, 0.5, 0.5], ["Ni", "2h", 0.5, 0.5, 0.3355], ["Ni", "4i", 0, 0.5, 0.1708], ["Zn", "1a", 0, 0, 0]], "relaxed_in": "r²SCAN", "starting_structure": "a calculated one from the Alexandria database"}, "ground_state": {"method": "r²SCAN", "program": "our DFT code", "energy_above_hull_meV_per_atom": 12, "magnetic_order": "ferromagnetic"}, "notes_on_the_results": {"notes": ["Within 1.5 eV of the Fermi level the density of states, per eV and atom and averaged over about 0.1 eV, is highest (3.13) at −1.40 eV. Within 1.5 eV of the Fermi level it is lowest (0.30) at the upper end of that range."]}, "run_times": {"this_property": ["Our DFT code, r²SCAN single point with density of states (12 atoms, 400 k-points, 2,527-point k-mesh for the density of states, spin-polarised): 61 s on 16 vCPUs (AMD EPYC)."]}}